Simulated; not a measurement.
{"formula": "Sc3In", "space_group": "Pm-3m", "property": "a calculation that gave no result", "of": {"calculation": "magnetocrystalline anisotropy", "settings": {"functional": "r2SCAN", "self-consistent": false}}, "method": {"name": "magnetocrystalline anisotropy, for the crystal as relaxed in r²SCAN", "program": "dft"}, "notes": ["The remaining notes are on the crystal's structure and ground state.", "A real form can lie above another if it is made at high pressure or temperature. DFT can also misrank two forms, as r²SCAN puts rutile above anatase, and hcp Co above bcc.", "r²SCAN can give a metal moments that are too large, or that the real one lacks, and can choose the wrong order."], "structure": {"cell": {"a": 4.525}, "sites": [["Sc", "3c", 0, 0.5, 0.5], ["In", "1a", 0, 0, 0]], "relaxed_in": "r²SCAN", "starting_structure": "a calculated one from the Materials Project"}, "ground_state": {"method": "r²SCAN", "program": "dft", "energy_above_hull_meV_per_atom": 17, "magnetic_order": "ferromagnetic"}, "notes_on_the_results": {"notes": ["No orbital moments are given, since the spins' response to spin–orbit coupling could not be solved. By its cubic symmetry the crystal has no anisotropy of second order.", "The remaining notes are on the crystal's structure and ground state.", "The crystal lies 17 meV per atom above another structure of this formula, a measured one (COD 2310365) in space group P6_3/mmc."]}, "run_times": {"this_calculation": ["r²SCAN single point with force-theorem magnetic anisotropy, stopped by an error (4 atoms, 500 k-points, spin-polarised): 9 s on 16 vCPUs (AMD EPYC)."]}}